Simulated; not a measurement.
{"formula": "Y3Ir3Al", "space_group": "Cmcm", "property": "Bader charges", "method": {"name": "r²SCAN, with Bader's analysis of the density", "program": "our DFT code", "known_error": "In our tests on over 100 crystals, our DFT code's and VASP's mean charges of an element differed by 0.01 e in the median, and by about 0.3 e at most, in perchlorates, where our DFT code's match a calculation with all the electrons."}, "notes": ["Sites are numbered by element in the order of the structure's list, and are given only where an element's atoms differ by 0.05 e or more.", "A Bader charge is not an oxidation state: in a salt it's usually smaller, and in an alloy it also counts how the atoms share the space.", "Our own script averages the atoms' charges, and gives any maximum of the density on a bond between two like atoms of a non-metal or metalloid to those atoms.", "Electrons between the atoms, as in an electride, count as an atom's unless the density has a maximum there.", "The values leave out spin–orbit coupling."], "structure": {"cell": {"a": 4.09, "b": 10.282, "c": 13.738}, "sites": [["Y", "4c", 0, 0.0137, 0.25], ["Y", "8f", 0, 0.2949, 0.106], ["Ir", "4c", 0, 0.7285, 0.25], ["Ir", "8f", 0, 0.4154, 0.5878], ["Al", "4a", 0, 0, 0]], "relaxed_in": "r²SCAN", "starting_structure": "a calculated one from the Alexandria database"}, "values": {"mean_charges_e": {"Y": 1.68, "Ir": -2.22, "Al": 1.63}, "charges_of_unlike_sites_e": {"Ir1": -1.94, "Ir2": -2.36}, "mean_basin_volumes_Å3": {"Y": 15.3, "Ir": 29.7, "Al": 9.3}}, "ground_state": {"method": "r²SCAN", "program": "our DFT code", "energy_above_hull_meV_per_atom": 4, "magnetic_order": "none"}, "run_times": {"this_property": ["Our DFT code, r²SCAN single point with Bader charges (14 atoms, 300 k-points): 20 s on 16 vCPUs (AMD EPYC)."]}}